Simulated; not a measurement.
{"formula": "La2MnCrO6", "space_group": "P-1", "property": "electric field gradients and quadrupole couplings", "method": {"name": "r²SCAN+U (U = 1.7 eV on Mn and 1 eV on Cr)", "program": "dft", "known_error": "In our tests on 74 crystals, none a known magnet or with a U, 83 quadrupole couplings lay typically 10% from the measured ones, but small ones can be far off, and in four salts with nearly degenerate d orbitals Fe's Mössbauer splittings were mostly 1.6 to 3 times too large."}, "notes": ["The gradients are for atoms at rest. Vzz is the tensor's principal value of largest size. A coupling is the size of eQVzz/h, for the isotope's tabulated quadrupole moment Q (Stone, IAEA, INDC(NDS)-0833, 2021). A site's number counts its element's sites in the structure's order.", "The gradients are those of the magnetic state, whose order, uneven filling of the orbitals or slight distortion can give a site a gradient or an asymmetry that the structure's symmetry forbids. Where it makes a site's atoms differ, the largest is given. An NQR line leaves out the hyperfine field of that order, which would split it.", "The remaining notes are on the crystal's structure and ground state.", "In our tests on oxides, the gap in r²SCAN with a U missed measured ones by 0.5 eV on average, and was about as often too wide as too narrow.", "r²SCAN+U can choose the wrong magnetic order, or give one to a crystal that really has none."], "caution": "The crystal's structure or ground state is in some doubt; see the notes after the results.", "values": {"sites": {"La1": {"Vzz_1e21_V_per_m2": -11.2, "asymmetry": 0.71, "isotope": "139La", "quadrupole_coupling_size_MHz": 55.6, "highest_NQR_line_MHz": 11.3}, "La2": {"Vzz_1e21_V_per_m2": -11.4, "asymmetry": 0.16, "isotope": "139La", "quadrupole_coupling_size_MHz": 57.0, "highest_NQR_line_MHz": 12.2}, "Mn1": {"Vzz_1e21_V_per_m2": -4.28, "asymmetry": 0.05, "Vzz_axis": "at 86° to its shortest bond (to O)", "isotope": "55Mn", "quadrupole_coupling_size_MHz": 34.2, "highest_NQR_line_MHz": 10.2}, "Mn2": {"Vzz_1e21_V_per_m2": -4.44, "asymmetry": 0.02, "Vzz_axis": "at 89° to its shortest bond (to O)", "isotope": "55Mn", "quadrupole_coupling_size_MHz": 35.4, "highest_NQR_line_MHz": 10.6}, "Cr1": {"Vzz_1e21_V_per_m2": -2.65, "asymmetry": 0.21, "isotope": "53Cr", "quadrupole_coupling_size_MHz": 9.62, "highest_NQR_line_MHz": 4.84}, "Cr2": {"Vzz_1e21_V_per_m2": -2.83, "asymmetry": 0.14, "isotope": "53Cr", "quadrupole_coupling_size_MHz": 10.3, "highest_NQR_line_MHz": 5.15}, "O1": {"Vzz_1e21_V_per_m2": 5.64, "asymmetry": 0.2, "isotope": "17O", "quadrupole_coupling_size_MHz": 3.49, "highest_NQR_line_MHz": 1.04}, "O2": {"Vzz_1e21_V_per_m2": 3.48, "asymmetry": 0.48, "isotope": "17O", "quadrupole_coupling_size_MHz": 2.15, "highest_NQR_line_MHz": 0.62}, "O3": {"Vzz_1e21_V_per_m2": 3.5, "asymmetry": 0.53, "isotope": "17O", "quadrupole_coupling_size_MHz": 2.16, "highest_NQR_line_MHz": 0.619}, "O4": {"Vzz_1e21_V_per_m2": 5.61, "asymmetry": 0.31, "isotope": "17O", "quadrupole_coupling_size_MHz": 3.47, "highest_NQR_line_MHz": 1.02}, "O5": {"Vzz_1e21_V_per_m2": 5.59, "asymmetry": 0.38, "isotope": "17O", "quadrupole_coupling_size_MHz": 3.46, "highest_NQR_line_MHz": 1.01}, "O6": {"Vzz_1e21_V_per_m2": 5.69, "asymmetry": 0.33, "isotope": "17O", "quadrupole_coupling_size_MHz": 3.52, "highest_NQR_line_MHz": 1.03}}}, "structure": {"cell": {"a": 5.601, "b": 5.612, "c": 7.663, "alpha": 89.51, "beta": 89.57, "gamma": 86.42}, "sites": [["La", "2i", 0.0038, 0.5322, 0.2506], ["La", "2i", 0.4914, 0.0295, 0.2496], ["Mn", "1a", 0, 0, 0], ["Mn", "1h", 0.5, 0.5, 0.5], ["Cr", "1b", 0, 0, 0.5], ["Cr", "1e", 0.5, 0.5, 0], ["O", "2i", 0.0746, 0.013, 0.7537], ["O", "2i", 0.2085, 0.2673, 0.4604], ["O", "2i", 0.2306, 0.2941, 0.0388], ["O", "2i", 0.2792, 0.7878, 0.0393], ["O", "2i", 0.2836, 0.7759, 0.4593], ["O", "2i", 0.4269, 0.5158, 0.7461]], "relaxed_in": "r²SCAN+U (U = 1.7 eV on Mn and 1 eV on Cr)", "starting_structure": "a calculated one from the Materials Project"}, "ground_state": {"method": "r²SCAN+U", "program": "dft", "energy_above_hull_meV_per_atom": 20, "magnetic_order": "antiferromagnetic"}, "notes_on_the_results": {"notes": ["By Löwdin's projections, Mn1's d orbitals hold 5.05 electrons, and dxy + dx²−y² − (dxz + dyz)/2 − dz² is −0.42, with z along the axis of Vzz; Mn2's d orbitals hold 5.05 electrons, and dxy + dx²−y² − (dxz + dyz)/2 − dz² is −0.43, with z along the axis of Vzz. These counts move charge from anions to cations, so they compare only between sites with like neighbours, and to about 0.03 electron. A positive imbalance makes Vzz more positive, but uneven p orbitals, which aren't counted, often outweigh it.", "The remaining notes are on the crystal's structure and ground state.", "The electrons with a U may settle in several states, and this is the lowest that a search found in this cell."]}, "run_times": {"this_property": ["r²SCAN+U single point with electric field gradients (40 atoms, 90 k-points, spin-polarised): 65 s on 16 vCPUs (AMD EPYC).", "r²SCAN+U single point (40 atoms, 90 k-points, spin-polarised): 90 s on 16 vCPUs (AMD EPYC).", "Together these used 41 vCPU-minutes."]}}